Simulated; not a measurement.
{"formula": "Ba2Cu2PtO6", "space_group": "R-3m", "property": "refractive index and optical absorption", "method": {"name": "r²SCAN by independent particles, moved to HSE06's gap, without excitons, local fields, phonons or spin–orbit coupling", "program": "dft", "known_error": "We have no test on magnets, and in our tests on 54 other crystals with direct gaps over 1.2 eV, it missed the refractive index measured below the gap by 3% on average."}, "notes": ["The onsets share the error of HSE06's gap. In our tests on nine magnetic oxides of copper, HSE06's gap was always wider than the measured one, by 1.4 eV on average.", "The remaining notes are on the crystal's structure and ground state.", "r²SCAN binds monovalent Cu in oxides too weakly against divalent Cu and the metal, by about 0.1 eV for each Cu atom in our test against measurement. So it makes Cu₂O unstable against CuO and Cu, though the real one is stable.", "r²SCAN can choose the wrong magnetic order, or give one to a crystal that really has none."], "caution": "Some of these results are doubtful; see the notes after them.", "structure": {"cell": {"a": 5.838, "c": 16.138}, "sites": [["Ba", "6c", 0, 0, 0.2204], ["Cu", "6c", 0, 0, 0.4091], ["Pt", "3a", 0, 0, 0], ["O", "18h", 0.1525, 0.8475, 0.0812]], "relaxed_in": "r²SCAN", "starting_structure": "a calculated one from the Alexandria database"}, "values": {"refractive_index_at_long_wavelengths": 2.44, "electronic_permittivity": 5.96, "refractive_index_at_589_nm": 2.86, "refractive_index_at_589_nm_by_polarisation": {"across c": 3.06, "along c": 2.43}, "birefringence_at_long_wavelengths": 0.401, "birefringence_at_589_nm": 0.894, "abbe_number": null, "onset_of_direct_absorption_at_1_per_μm_eV": 2.22, "onset_above_band_gap_eV": 0.11, "onset_of_direct_absorption_at_10_per_μm_eV": 2.32, "direct_absorption_at_589_nm_per_μm": 0, "efficiency_of_an_ideal_solar_cell_0.5_μm_thick_by_direct_absorption_percent": 17.2}, "ground_state": {"method": "r²SCAN", "program": "dft", "energy_above_hull_meV_per_atom": 108, "magnetic_order": "antiferromagnetic", "kind_of_order_is_decided_in_this_method": false}, "notes_on_the_results": {"notes": ["Every transition is moved up by 1.82 eV, which makes the least direct gap 2.19 eV, as in HSE06. The band gap in HSE06 is 2.11 eV, and without phonons nothing is absorbed between the two.", "The transition across r²SCAN's least direct gap is forbidden or nearly so: its Kane energy 2|p|²/m is under 0.01 eV. No transition at that point up to 3.0 eV higher has a mean Kane energy of 1 eV.", "The polarisations' onsets lie close together: their spread, from where one reaches 1 per μm to where all do, is 0.06 eV.", "Up to 9 eV, the mean ε₂, smoothed by 0.1 eV, has peaks of 4.9 at 2.8 eV, 5.8 at 3.3 eV, 4.4 at 5.5 eV and 4.4 at 6.4 eV.", "The mean index rises by 0.1695 from 656 to 486 nm, for an Abbe number of 11.0, which doesn't count, since the crystal absorbs at or near those wavelengths.", "Sunlight (AM1.5G) offers 12.4 mA/cm² above the band gap of 2.11 eV, of which a film 500 nm thick on a mirror, with no reflection at its front, absorbs 10.4 by direct transitions. With only the radiative loss of a perfect absorber with that gap, a film's efficiency would be 17.2%. That is as uncertain as the absorption near the edge.", "The shift exceeds the gap that it corrects, so the strength of the absorption near the edge is uncertain. Where that absorption is strong, the index is uncertain too, even at long wavelengths. In a magnet one shift for all transitions is crude, and those within an ion's own shell, which colour many such crystals, are missing. Its magnetic order, with its orbitals, has less symmetry than the given structure, and so adds to any difference between polarisations. Domains, or warmth, would average that part out. If p, d or f levels of Pt form a band edge, spin–orbit coupling mixes them, which can brighten a weak or forbidden transition, though not one that parity forbids.", "The order of its spins splits polarisations that the given structure makes alike, so the spread of the onsets is unsure, and the birefringence may owe something to that order.", "The remaining notes are on the crystal's structure and ground state.", "The magnetic order is undecided, since the states that were compared may fill their orbitals differently.", "In its magnetic order, a distortion strains the crystal by up to 2.7% and shifts atoms by up to 0.06 Å, which is averaged out in the structure that is given.", "Without a U, the gap in r²SCAN of a compound with moments on an open d shell can be several times too narrow."]}, "run_times": {"this_property": ["HSE06 single point with band energies (22 atoms, 30 k-points, bands at 8 k-points, spin-polarised): 68 s on 16 vCPUs (AMD EPYC).", "r²SCAN single point with independent-particle optics (22 atoms, 392 k-points, 210 bands, k·p interpolation between the k-points, spin-polarised): 3.1 min on 16 vCPUs (AMD EPYC).", "r²SCAN single point with independent-particle optics (22 atoms, 392 k-points, 1 k-point for the optics, 56 empty bands, spin-polarised): 2.5 min on 16 vCPUs (AMD EPYC).", "Together these used 1.8 vCPU-hours."]}}